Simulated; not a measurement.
{"formula": "Er4Rh7Sb6", "space_group": "Im-3m", "property": "Bader charges", "method": {"name": "r²SCAN, with Bader's analysis of the density", "program": "our DFT code", "known_error": "In our tests on ten compounds of lanthanides with 4f in the core, our DFT code's charge on the lanthanide was 0.03 to 0.08 e higher than VASP's, and no other element's differed by more."}, "notes": ["Sites are numbered by element in the order of the structure's list, and are given only where an element's atoms differ by 0.05 e or more.", "A Bader charge is not an oxidation state: in a salt it's usually smaller, and in an alloy it also counts how the atoms share the space.", "Our own script averages the atoms' charges, and gives any maximum of the density on a bond between two like atoms of a non-metal or metalloid to those atoms.", "Electrons between the atoms, as in an electride, count as an atom's unless the density has a maximum there.", "The values leave out spin–orbit coupling.", "The remaining notes are on the crystal's structure and ground state.", "Er is calculated as trivalent, with its 4f electrons held in the core, so their moment and levels are left out. Its PAW file is pslibrary's, regenerated with an added f projector that was set by agreement with VASP.", "The ground state's values with spin–orbit coupling are our DFT code's without it, plus the changes that VASP finds in r²SCAN, since our DFT code can't add it with our PAW files that hold 4f electrons in the core."], "structure": {"cell": {"a": 8.694}, "sites": [["Er", "8c", 0.25, 0.25, 0.25], ["Rh", "2a", 0, 0, 0], ["Rh", "12d", 0.25, 0, 0.5], ["Sb", "12e", 0.317, 0, 0]], "relaxed_in": "r²SCAN", "starting_structure": "a calculated one from the Open Quantum Materials Database"}, "values": {"mean_charges_e": {"Er": 1.66, "Rh": -0.76, "Sb": -0.22}, "charges_of_unlike_sites_e": {"Rh1": -0.62, "Rh2": -0.79}, "mean_basin_volumes_Å3": {"Er": 15.1, "Rh": 19.3, "Sb": 22.2}}, "ground_state": {"method": "r²SCAN", "program": "our DFT code", "energy_above_hull_meV_per_atom": 0, "magnetic_order_without_4f_moments": "none"}, "run_times": {"this_property": ["Our DFT code, r²SCAN single point with Bader charges (17 atoms, 7×7×7 k-mesh): 46 s on 4 vCPUs (AMD EPYC)."]}}